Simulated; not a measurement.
{"formula": "VCr5Ir6", "space_group": "Immm", "property": "magnetic moments under pressure", "method": {"name": "r²SCAN, from cells of slightly less and more volume with the shape and atoms relaxed, at 0 K", "program": "dft", "known_error": "In our tests of r²SCAN on three strongly magnetic metals, the net moment's fall with pressure was within 12% of the measured one in two of them, but three times too small in YFe₂, and in 29 crystals whose d ln m/d ln V was 1 or more, another meta-GGA found no magnetic order in half, and typically differed by a factor of two in the rest."}, "notes": ["r²SCAN can give V, Cr or Mn moments that are too large, or that the real metal lacks, and may then make it far too soft. In one test, on ten metals in which a third or more of the atoms were of those elements and had at least 1 μB, three bulk moduli were 24 to 43% below the measured ones, and the rest within 18%.", "The values leave out spin–orbit coupling.", "The remaining notes are on the crystal's structure and ground state.", "r²SCAN puts the magnetic metals Cr, Fe and Co too low in energy beside many of their compounds, so one that has been made can seem unstable, most of all where that element is among its competing phases.", "r²SCAN can give a metal moments that are too large, or that the real one lacks, and can choose the wrong order.", "r²SCAN's large moments on Cr made several metals' volumes over 5% too large in our tests."], "structure": {"cell": {"a": 3.875, "b": 7.276, "c": 11.607}, "sites": [["V", "2a", 0, 0, 0], ["Cr", "2d", 0.5, 0, 0.5], ["Cr", "4i", 0, 0, 0.3386], ["Cr", "4j", 0.5, 0, 0.1761], ["Ir", "4h", 0, 0.2639, 0.5], ["Ir", "8l", 0, 0.2426, 0.1662]], "relaxed_in": "r²SCAN", "starting_structure": "a calculated one from the Alexandria database"}, "values": {"log_moment_slope_with_log_volume": 1.55, "hydrostatic_bulk_modulus_GPa": 239}, "ground_state": {"method": "r²SCAN", "program": "dft", "energy_above_hull_meV_per_atom": 2, "magnetic_order": "antiferromagnetic"}, "notes_on_the_results": {"notes": ["With 2% less and more volume (steps of 0.02 in ln V), and the shape and atoms relaxed, in the same magnetic order, the pressure changes by +5.01 and −4.54 GPa, which is a bulk modulus of 239 GPa. Each 1% of volume changes a by 0.38%, b by 0.29% and c by 0.34%.", "The integral of the spin density's size, which is 1.29 μB per atom, changes by −3.15% when squeezed and by +3.04% when stretched, so d ln m/d ln V is 1.55."]}, "run_times": {"this_property": ["r²SCAN relaxation in a fixed cell, 6 runs (24 atoms, 270 k-points, spin-polarised): from 45 s (3 steps) to 4.9 min (2 steps) on 16 vCPUs, summing to 15 min."]}}